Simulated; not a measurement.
{"property": "migration barrier of a dopant or an impurity", "host": "Cu2O", "host_structure": "cuprite", "guest": "Ni", "defect": "interstitial Ni", "charge": 0, "unpaired_electrons": 0, "choice_of_charge": "A rough first look in r²SCAN tried the charges +2, +1 and 0. This one was taken as the lowest of those over part of the gap. It needn't be the stable one at a given Fermi level.", "definition": "The highest point of the lowest path that was found on which the guest can travel without end in at least one direction, counted from the defect's lowest form (a form is a relaxed local minimum), at a fixed charge and spin. As for diffusion in equilibrium, the path needn't pass through that form, though a guest that starts there has to get out of it first. The guest may take a host atom's site while that atom stays beside it (within 3.3 Å for the lowest form, unless the path has a lower one, and about 4.7 Å on the way, or 0.3 Å more in the larger cell). It leaves out the energy to form the defect, and any trapping at others.", "method": "Plane-wave PAW DFT in our DFT code, on the host's r²SCAN lattice, with the supercell fixed and all atoms free. Forms were relaxed from many starts and joined by climbing-image elastic bands, in r²SCAN at 420 eV, in 96 sites with one mean-value k-point. The search then went on from its low forms and hops in 192 sites with one mean-value k-point. In all it took 202 relaxations and 153 bands in r²SCAN. r²SCAN's barrier is from single points on the deciding structures, at 520 eV with 2×2×2 k-points. HSE06's adds to each of those the change from r²SCAN to HSE06 in the 96-site cell, where both relaxed the forms and the bands. HSE06 had no search of its own. The barrier has no spin polarisation. Single points at 420 eV, with the searches' k-points, then tested the lowest form and the highest saddle against r²SCAN's triplet and, if that lay under 2.5 eV above, against a start with opposite spins. Warnings about magnetism can come from those. There is no zero-point, thermal, spin–orbit or added dispersion term.", "known_errors": "Against measured barriers of interstitials, r²SCAN missed 13 in covalent semiconductors, mostly silicon, by 0.11 eV on average (at worst 0.75 too low); 5 of H, Li and He in TiO₂, SnO₂ and In₂O₃ by 0.42 eV on average (at worst 1.15 too low); and 10 loosely measured ones, most in nitrides, by 0.43 eV on average (at worst 1.15 too low). HSE06 did about as well. None was of a halogen or in HfO₂, ZrO₂ or Al₂O₃, and a measured barrier can include trapping or be along a harder direction. The search can miss a lower form or path. A second one, with other random starts and twice the effort, moved 3 of 97 barriers by over 0.1 eV. VASP, on the same structures, came within 0.02 eV of 18 r²SCAN barriers of closed-shell defects in hosts with a gap, on average, and 0.11 at worst.", "doubts": ["Some of these results are doubtful; see the notes after them."], "migration_barrier_eV": {"r2SCAN": 0.54, "HSE06": 0.75}, "r2SCAN_barrier_is_for_travel": "in all three dimensions", "directions": {"about": "These are r²SCAN's as relaxed, and those by extent count from form A. Directions and planes are in the conventional cell, and stand for their equivalents, which together may span more dimensions than one path does. All but the lowest had a lighter search, and so are upper bounds.", "r2SCAN_barriers_by_extent_of_travel_eV": {"in all three dimensions": 0.51}, "if_it_never_rests_on_a_host_site": {"r2SCAN_barrier_eV": 0.48, "from_a_form_whose_r2SCAN_energy_is_eV": 0.03, "which_is": "Ni between the sites. Nearest to the guest are 2 O at 1.87 Å."}}, "path": {"about": "Structures and energies here are r²SCAN's as relaxed, before the final single points, and energies count from form A. A letter stands for all of a form's copies by symmetry, and a hop may be taken either way. Up to five of the lowest forms are listed, with those on the path. Other atoms than those named may lie well off their sites.", "forms": {"A": {"r2SCAN_energy_eV": 0.0, "is": "Ni 0.5 Å from a site of Cu, with a displaced Cu atom 2.2 Å from it. Nearest to the guest are 2 O at 1.85 Å and 1 Cu at 2.20 Å."}, "B": {"r2SCAN_energy_eV": 0.03, "is": "Ni between the sites. Nearest to the guest are 2 O at 1.87 Å."}, "C": {"r2SCAN_energy_eV": 0.35, "is": "Ni between the sites. Nearest to the guest are 1 O at 1.80 Å."}, "D": {"r2SCAN_energy_eV": 0.36, "is": "Ni between the sites. Nearest to the guest are 1 O at 1.78 Å and 1 O at 1.99 Å."}, "E": {"r2SCAN_energy_eV": 0.47, "is": "Ni 0.8 Å from a site of Cu, with a displaced Cu atom 2.6 Å from it. Nearest to the guest are 2 O at 1.84 to 1.98 Å."}}, "hops": [{"hop": 1, "between": ["D", "B"], "largest_moves": "O by 1.0 Å and Ni by 0.6 Å", "r2SCAN_energies_along_it_eV": [0.36, 0.38, 0.4, 0.4, 0.15, 0.03]}, {"hop": 2, "between": ["D", "D"], "largest_moves": "Ni by 2.0 Å and O by 1.3 Å", "r2SCAN_energies_along_it_eV": [0.37, 0.37, 0.44, 0.48, 0.51, 0.48, 0.43, 0.37, 0.37], "is_the_highest": true, "its_moments_or_occupations_change_on_the_way": true}], "a_sequence_of_hops_that_repeats": [1, 2, 1], "at_the_highest_saddle": "Nearest to the guest are 1 O at 1.79 Å.", "r2SCAN_top_of_the_lowest_path_found_that_passes_through_A_as_relaxed_eV": 0.56, "in_HSE06": "Its value is from another path than this one, which comes close in r²SCAN."}, "other_spins_with_energies_over_this_lowest_form": [{"unpaired_electrons": 2, "lowest_form_eV": {"r2SCAN_in_the_smaller_cell": 0.37}, "top_of_its_path_eV": {"r2SCAN_in_the_smaller_cell": 0.92}}], "r2SCAN_as_relaxed_by_sites_in_the_supercell_eV": {"96": 0.61, "192": 0.51, "96, for the larger cell's form and saddle": 0.65}, "structures": {"about": "The cells are the host's r²SCAN ones. The atoms are those within 4.5 Å of the guest, in Å from it, as r²SCAN relaxed them. The saddle needn't lie beside the lowest form.", "space_group": "Pn-3m (224)", "conventional_cell_ang": [[4.246, 0.0, 0.0], [0.0, 4.246, 0.0], [0.0, 0.0, 4.246]], "supercell_ang": [[8.491, 8.491, 8.491], [-8.491, 8.491, -8.491], [-8.491, 8.491, 8.491]], "lowest_form": ["Ni 0.00 0.00 0.00", "O 1.07 1.07 1.05", "O -1.18 -1.18 -0.80", "Cu -0.62 -0.64 2.01", "Cu -0.25 1.87 -1.92", "Cu 1.87 -0.25 -1.92", "Cu -0.18 1.87 2.18", "Cu 1.88 -0.18 2.18", "Cu -2.30 1.77 0.31", "Cu 1.78 -2.31 0.30", "Cu 2.08 2.08 -0.04", "Cu -2.32 -0.20 -1.83", "Cu -0.19 -2.32 -1.83", "Cu -2.20 -2.21 0.37", "O 0.83 0.83 -3.00", "O -1.34 2.89 -0.83", "O 2.90 -1.34 -0.83", "O -3.48 0.81 1.38", "O 0.82 -3.49 1.38", "Cu -2.84 -0.37 2.70", "Cu -0.37 -2.86 2.70", "Cu -0.28 3.99 0.20", "Cu 3.99 -0.29 0.21", "Cu -0.25 -0.25 -4.03", "O -1.45 -1.46 3.58"], "highest_saddle": ["Ni 0.00 0.00 0.00", "O -1.58 0.59 -0.59", "Cu -0.52 -1.56 1.56", "Cu -0.40 1.59 -1.59", "Cu 2.00 -1.15 -0.91", "Cu 2.00 0.91 1.15", "Cu -2.02 -1.40 -0.41", "Cu -2.02 0.41 1.40", "O 3.11 -0.10 0.10", "O 0.95 -2.23 -1.96", "O 0.95 1.96 2.23", "Cu -0.08 -1.11 -3.01", "Cu -0.08 3.01 1.11", "Cu -0.13 -3.20 -0.81", "Cu -0.13 0.81 3.20", "O 1.08 2.37 -2.37", "O 0.97 -2.40 2.40", "Cu 2.05 3.20 -1.05", "Cu 2.05 1.05 -3.20", "Cu 2.00 -3.36 1.23", "Cu 2.00 -1.23 3.36", "Cu -2.34 1.09 -3.22", "Cu -2.34 3.22 -1.09", "O -3.17 -2.07 -1.84", "O -3.17 1.84 2.07", "O -1.16 4.08 0.05", "O -1.16 -0.05 -4.08", "Cu -2.27 -3.38 1.25", "Cu -2.27 -1.24 3.38", "Cu 4.15 0.97 -0.97", "Cu 4.17 -1.16 1.16"]}, "notes_on_the_results": {"doubts": ["At the highest saddle the closed shell isn't the lowest electronic state. With opposite spins free to part, and no net moment, a single point is lower in HSE06, on r²SCAN's structure in the smaller cell, by 0.10 eV; in HSE06, at its own highest saddle in the smaller cell, by 0.10 eV. The barrier as calculated is the closed shell's, and so may be too high, though another hop, which wasn't tested, could limit its fall."]}, "warnings_in_any_run_including_those_set_aside": {"cutoff_below_recommended": "The cutoff of 420 eV is below the recommended 500 eV.", "changed_orbitals": "An atom's p, d or f electrons moved to other orbitals or atoms between two SCF runs.", "neb_electronic_states": "The barrier may be based on energies from two different electronic states.", "barrier_in_doubt": "The path is highest at an end point, so it has no barrier, to the accuracy of force_tolerance.", "neb_end_point": "The first end point has a residual force of 0.316 eV/Å, so the barrier from this end point is underestimated.", "changed_spin": "The magnetic moment of an atom or the cell changed by 0.2 Bohr magnetons between two SCF runs.", "lost_moment": "An atom or the cell lost its initial magnetic moment."}, "run_times": ["a first look at one charge, with several r²SCAN relaxations side by side, in our DFT code (97 atoms): 1,185 s on 16 vCPUs (AMD EPYC).", "a stretch of the search, which is many r²SCAN relaxations and elastic bands, in our DFT code, 17 runs (97 to 193 atoms): 303 to 11,734 s each on 16 vCPUs (AMD EPYC, Intel Xeon).", "r²SCAN single point, in our DFT code, 6 runs (97 atoms): 17 to 125 s each on 16 vCPUs (AMD EPYC, Intel Xeon).", "r²SCAN single point, at the higher cutoff and on the finer mesh, in our DFT code, 7 runs (193 atoms): 281 to 591 s each on 16 vCPUs (AMD EPYC).", "relaxations in r²SCAN and then in HSE06, in our DFT code, 2 runs (97 atoms): 191 to 201 s each on 16 vCPUs (AMD EPYC).", "elastic bands in r²SCAN and then in HSE06, with their ends' relaxations, in our DFT code, 5 runs (97 atoms): 1,082 to 2,770 s each on 16 vCPUs (AMD EPYC).", "HSE06 single point, in our DFT code (97 atoms): 164 s on 16 vCPUs (AMD EPYC).", "r²SCAN single points that test a closed shell against spin-polarised states, in our DFT code (193 atoms): 1,104 s on 16 vCPUs (AMD EPYC).", "r²SCAN and HSE06 single points that test a closed shell against spin-polarised states, in our DFT code, 2 runs (97 atoms): 1,103 to 1,462 s each on 16 vCPUs (AMD EPYC)."]}